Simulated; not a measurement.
{"property": "hyperfine couplings of a paramagnetic defect, as ESR and ENDOR would see them", "host": "silicon", "formula": "Si", "defect": "Au on a site of Si next to B on a site of Si", "symbol": "Au_Si–B_Si", "charge": 1, "spin_S": "1/2", "method": "Every coupling is calculated by DFT, and not measured, in the plane-wave PAW program VASP 6.6.1 (a patched build), with the tensors as in Szász, Hornos, Marsman and Gali (Phys. Rev. B 88, 075202). Each is under its method's name: the screened hybrid HSE06; DD-PBE0, an unscreened hybrid with a share of 1/ε∞ = 0.089 of exact exchange (with ε∞ from HSE06 in our DFT code); the meta-GGA r²SCAN; or the GGA PBEsol. With less exact exchange a trapped carrier tends to spread further. The cell has 216 sites, on r²SCAN's lattice from our DFT code, with the Γ point alone, a cutoff of 400 eV and the PAW files Au, B and Si_GW. The starting structure and the spin came from an earlier search over sites, shapes and spins, in r²SCAN and HSE06 in our DFT code. HSE06 relaxed it at that spin, aiming at forces under 0.05 eV/Å. Each method was then made self-consistent at that one structure and spin, from HSE06's orbitals. To show the one k-point's error, which is probably smaller in the hybrids, PBEsol was also run on a 2×2×2 Monkhorst–Pack mesh. The contact term includes VASP's perturbative term for the core's polarisation at Au and B, which VASP finds with a GGA's potential in every method. It leaves out the frozen core's polarisation at Si. No quadrupole coupling is given for Au, as the field gradient there depends too much on the PAW file or on spin–orbit coupling. The calculation is scalar-relativistic, with no spin–orbit coupling, and so has no g shift and no orbital term. It has no vibrations either. Nuclear spins, moments and abundances are from EasySpin's table, after Stone (IAEA INDC(NDS)-0658 and 0650).", "lab_check": "For transition-metal guests' own nuclei, the method missed its check against 28 measured couplings: HSE06's median error in a coupling's size was 39%, with 8 within 30%. DD-PBE0's was 39%, r²SCAN's 51% and PBEsol's 48%. Even the 16 d³ and d⁵ ions of V to Fe, which have little orbital moment, were all too small in size in HSE06, by 30 to 57%. The 5 d⁷ and d⁸ ions of Co, Ni and Cu, whose orbital term is left out, were all too large, by 15 to 216%. For nuclei other than transition-metal guests' own, the method passed its check against 73 measured couplings of 45 centres: HSE06's median error in a coupling's size was 7%, with 65 within 30%. DD-PBE0's was 7%, r²SCAN's 10% and PBEsol's 19%. HSE06's median error in 16 measured quadrupole couplings' sizes was 8%, and 58 of 71 centres had the point group of their source's model. Signs weren't checked, and many of the measured values were read from abstracts or from others' tables. Another 8 measured centres have no finished calculation.", "known_error": "In tests in HSE06 on a few centres, the largest coupling of the atom with the most spin changed by up to 7% in a cell twice as large (5 centres, in SiC, AlN, Si₃N₄ and HfO₂), by up to 3% with a higher cutoff and finer grids (9 centres), and by under 1% when relaxed further (10). In the first two of those tests, weaker couplings changed by up to 11% and 6%. All of those were at the Γ point. For five more centres in smaller cells of InGaZnO₄, In₂O₃ and ZnO, three of them at a mean-value point, the higher cutoff and finer grids changed none by over 4%. In narrower gaps the spin reaches further, and the errors are larger: for Se⁺ in Si, in PBEsol, 512 sites on a mesh changed the nearest Si's coupling by about 20%, and a weaker one by over a factor of two. Each PAW file was tested on a few small radicals or free ions, against all-electron X2C in PySCF in the same functional, with the coupling's operator by our own code. Each isotope below has VASP's error in a for the worst test with s-like spin, and for the worst with pure p or d spin, whose a comes from polarisation alone, where there was such a test. Those errors are percentages of the all-electron HSE06 value, and a positive one lies on the side away from zero. With p or d spin, much of r²SCAN's and PBEsol's difference from HSE06 in a is this error in the core's treatment, so b and the atoms' spins compare the functionals more fairly. The field gradients weren't tested in that way. Quadrupole couplings of B, Zn, Ga, Ge and In may be somewhat off. Searching 61 defects again, with three times the random moves, found a lower state at 7 of their 183 stable charges (4%).", "definitions": "Couplings are for H = S·A·I, with the state's whole spin S, and include the sign of the isotope's magnetic moment. The isotropic part a is the contact term. The axial part b is half of the dipolar principal value of largest size, so an axial tensor has a + 2b along its axis and a − b across it. At g = 2, 28.0 MHz splits a line by 1 mT. Vzz is the electric field gradient's principal value of largest size, and η is |Vxx − Vyy|/|Vzz|. In the methods other than HSE06, b and Vzz are from the principal values whose axes lie nearest to HSE06's. An atom's spin is the net spin, in electrons, of all the space that is nearer to it than to any other atom, so a vacancy's is shared among its neighbours. The parts by angular momentum are those within its PAW sphere, which misses much of a diffuse orbital and can take in some of a neighbour's. Places are in Å from the defect's middle. They and the axes are in the Cartesian frame of the primitive cell below. A small v is a vacancy.", "notes": ["In PBEsol on the mesh a level is partly filled, or a filled one lies above an empty one, so there the state isn't a gapped ground state at this spin.", "In PBEsol the largest coupling of the atom with the most spin differs between the one k-point and the mesh by 21% of the larger, so the other methods' values may be rough too."], "structure_in_HSE06": {"in_words": "One Au lies 0.40 Å from a 4-fold site of Si, with 1 B at 2.23 Å and 3 Si at 2.51 Å. One B lies on a 4-fold site of Si, with 3 Si at 2.06 Å and 1 Au at 2.23 Å. Those two atoms are 2.23 Å apart.", "atoms_as_element_x_y_z_spin": ["Au -0.64 -0.64 0.64 0.13", "B 0.64 0.64 -0.64 0.29", "Si 1.74 1.74 0.71 0.01", "Si 1.74 -0.72 -1.74 0.01", "Si -0.72 1.74 -1.74 0.01", "Si -2.24 -2.24 -0.45 0.04", "Si 0.45 -2.24 2.24 0.04", "Si -2.24 0.45 2.24 0.04"]}, "spin_on_all_atoms_by_element": {"HSE06": {"Au": 0.13, "B": 0.29, "Si": 0.57}, "DD-PBE0": {"Au": 0.12, "B": 0.24, "Si": 0.64}, "r²SCAN": {"Au": 0.12, "B": 0.27, "Si": 0.61}, "PBEsol": {"Au": 0.1, "B": 0.2, "Si": 0.7}, "PBEsol on the mesh": {"Au": 0.14, "B": 0.16, "Si": 0.7}}, "isotopes": {"¹⁹⁷Au": {"I": "3/2", "γ/2π_MHz/T": 0.741, "Q_barn": 0.547, "natural_abundance_percent": 100.0, "tests_on_radicals": {"with pure d spin": {"all_electron_a_in_HSE06_MHz": -179, "VASP's_error_percent": {"HSE06": -9, "PBEsol": 14}}, "with s-like spin": {"all_electron_a_in_HSE06_MHz": 2786, "VASP's_error_percent": {"HSE06": 5, "r²SCAN": 8, "PBEsol": 12}}, "VASP's_error_in_b_in_HSE06_percent": 25}}, "¹¹B": {"I": "3/2", "γ/2π_MHz/T": 13.663, "Q_barn": 0.04059, "natural_abundance_percent": 80.1, "tests_on_radicals": {"with s-like spin": {"all_electron_a_in_HSE06_MHz": 375, "VASP's_error_percent": {"HSE06": 1, "r²SCAN": 2, "PBEsol": 4}}, "with pure p spin": {"all_electron_a_in_HSE06_MHz": -22.0, "VASP's_error_percent": {"HSE06": 99, "r²SCAN": -81, "PBEsol": 5}}, "VASP's_error_in_b_in_HSE06_percent": 2}}, "²⁹Si": {"I": "1/2", "γ/2π_MHz/T": -8.465, "natural_abundance_percent": 4.6832, "tests_on_radicals": {"with s-like spin": {"all_electron_a_in_HSE06_MHz": -416, "VASP's_error_percent": {"HSE06": 1, "r²SCAN": -5, "PBEsol": 2}}, "with pure p spin": {"all_electron_a_in_HSE06_MHz": -145, "VASP's_error_percent": {"HSE06": 3, "r²SCAN": -15, "PBEsol": 8}}, "VASP's_error_in_b_in_HSE06_percent": -1}}}, "about_the_shells": "No symmetry was imposed on the runs. The approximate point group has those of the crystal's operations that keep the nearby atoms within 0.07 Å (0.2 Å in a flexible network, if its bonds match), and the main spins and their couplings within 15%, in HSE06 or on a mesh if one was run. Spins and tensors are averaged over it, since the supercell and its k-point often have less symmetry than the defect. Where they split like nuclei by more than that, the group found is too low. A shell is the nuclei of one element that lie about as far from the defect's middle and whose principal values match within about 5% of the largest, by symmetry or by chance. Its values are their mean, and its place, neighbours and axis are those of one of them. Only the defect's own atoms, those with the most spin and the most strongly coupled are given, and none that lies nearly as close to the defect's image in the next cell. The values are for one frozen structure, whose spin can be gathered on fewer atoms than ESR finds. A real centre that hops or tunnels between like distortions shows their average, and one on another of the host's sites may differ.", "approximate_point_group": "C3v", "shells": [{"nucleus": "¹⁹⁷Au", "count": 1, "role": "the defect's own", "place_Å": "-0.64 -0.64 0.64", "from_the_nearest_atom_with_the_most_spin_Å": 2.23, "neighbours": "1 B at 2.23 Å and 3 Si at 2.51 Å", "spin_on_each_atom": {"HSE06": 0.134, "DD-PBE0": 0.121, "r²SCAN": 0.125, "PBEsol": 0.104, "PBEsol on the mesh": 0.139}, "spin_in_its_sphere_in_HSE06": {"s": 0.016, "p": 0.081, "d": 0.004}, "isotropic_a_MHz": {"HSE06": 93.2, "DD-PBE0": 83.6, "r²SCAN": 74.9, "PBEsol": 73.0, "PBEsol on the mesh": 57.2}, "core's_part_of_a_in_HSE06_MHz": 2.16, "axial_b_MHz": {"HSE06": 17.1, "DD-PBE0": 14.9, "r²SCAN": 15.3, "PBEsol": 12.4, "PBEsol on the mesh": 7.87}, "principal_values_in_HSE06_MHz": [127, 76.0, 76.0], "axis_of_b_in_HSE06": "0.58 0.58 -0.58"}, {"nucleus": "¹¹B", "count": 1, "role": "the defect's own and the one with the most spin in HSE06", "place_Å": "0.64 0.64 -0.64", "neighbours": "3 Si at 2.06 Å and 1 Au at 2.23 Å", "spin_on_each_atom": {"HSE06": 0.29, "DD-PBE0": 0.244, "r²SCAN": 0.265, "PBEsol": 0.195, "PBEsol on the mesh": 0.16}, "spin_in_its_sphere_in_HSE06": {"s": 0.011, "p": 0.141}, "isotropic_a_MHz": {"HSE06": 24.0, "DD-PBE0": 18.1, "r²SCAN": 40.5, "PBEsol": 13.9, "PBEsol on the mesh": 11.4}, "core's_part_of_a_in_HSE06_MHz": -24.5, "axial_b_MHz": {"HSE06": 17.5, "DD-PBE0": 15.0, "r²SCAN": 16.9, "PBEsol": 11.6, "PBEsol on the mesh": 9.03}, "principal_values_in_HSE06_MHz": [59.0, 6.45, 6.45], "axis_of_b_in_HSE06": "0.58 0.58 -0.58", "quadrupole_coupling_eQVzz/h_MHz": {"HSE06": 0.8, "DD-PBE0": 0.61, "r²SCAN": 0.64, "PBEsol": 0.44, "PBEsol on the mesh": 0.88}, "η_in_HSE06": 0.0}, {"nucleus": "²⁹Si", "count": 3, "place_Å": "3.19 0.50 -3.19", "from_the_nearest_atom_with_the_most_spin_Å": 3.61, "neighbours": "4 Si at 2.35 to 2.39 Å", "spin_on_each_atom": {"HSE06": 0.046, "DD-PBE0": 0.043, "r²SCAN": 0.045, "PBEsol": 0.039, "PBEsol on the mesh": 0.031}, "spin_in_its_sphere_in_HSE06": {"s": 0.004, "p": 0.019, "d": 0.001}, "isotropic_a_MHz": {"HSE06": -30.7, "DD-PBE0": -27.3, "r²SCAN": -34.1, "PBEsol": -26.4, "PBEsol on the mesh": -26.0}, "axial_b_MHz": {"HSE06": -6.62, "DD-PBE0": -6.17, "r²SCAN": -6.33, "PBEsol": -5.47, "PBEsol on the mesh": -4.04}, "principal_values_in_HSE06_MHz": [-43.9, -24.4, -23.8], "axis_of_b_in_HSE06": "0.59 0.55 -0.59"}, {"nucleus": "²⁹Si", "count": 3, "caution": "Some of these results are doubtful; see the notes after them.", "place_Å": "-2.24 -2.24 -0.45", "from_the_nearest_atom_with_the_most_spin_Å": 4.09, "neighbours": "3 Si at 2.35 to 2.37 Å and 1 Au at 2.51 Å", "spin_on_each_atom": {"HSE06": 0.041, "DD-PBE0": 0.039, "r²SCAN": 0.043, "PBEsol": 0.035, "PBEsol on the mesh": 0.068}, "spin_in_its_sphere_in_HSE06": {"s": 0.002, "p": 0.011, "d": 0.002}, "isotropic_a_MHz": {"HSE06": -13.8, "DD-PBE0": -13.5, "r²SCAN": -18.4, "PBEsol": -14.2, "PBEsol on the mesh": -35.9}, "axial_b_MHz": {"HSE06": -4.5, "DD-PBE0": -4.1, "r²SCAN": -4.56, "PBEsol": -3.4, "PBEsol on the mesh": -6.78}, "principal_values_in_HSE06_MHz": [-22.8, -9.9, -8.62], "axis_of_b_in_HSE06": "0.67 0.67 0.31", "notes_on_the_results": {"caution": ["Between the one k-point and the mesh, PBEsol differs by over a third in this shell's largest hyperfine coupling, so every method is rough there."]}}, {"nucleus": "²⁹Si", "count": 3, "place_Å": "-3.60 -3.60 0.90", "from_the_nearest_atom_with_the_most_spin_Å": 6.2, "neighbours": "4 Si at 2.35 to 2.38 Å", "spin_on_each_atom": {"HSE06": 0.024, "DD-PBE0": 0.024, "r²SCAN": 0.025, "PBEsol": 0.024, "PBEsol on the mesh": 0.019}, "spin_in_its_sphere_in_HSE06": {"s": 0.001, "p": 0.01, "d": 0.001}, "isotropic_a_MHz": {"HSE06": -10.1, "DD-PBE0": -9.3, "r²SCAN": -13.1, "PBEsol": -9.36, "PBEsol on the mesh": -10.1}, "axial_b_MHz": {"HSE06": -3.66, "DD-PBE0": -3.64, "r²SCAN": -3.71, "PBEsol": -3.49, "PBEsol on the mesh": -2.33}, "principal_values_in_HSE06_MHz": [-17.4, -6.68, -6.21], "axis_of_b_in_HSE06": "0.61 0.61 -0.50"}, {"nucleus": "²⁹Si", "count": 3, "caution": "Some of these results are doubtful; see the notes after them.", "place_Å": "-0.72 1.74 -1.74", "from_the_nearest_atom_with_the_most_spin_Å": 2.06, "neighbours": "1 B at 2.06 Å and 3 Si at 2.38 to 2.39 Å", "spin_on_each_atom": {"HSE06": 0.014, "DD-PBE0": 0.016, "r²SCAN": 0.011, "PBEsol": 0.018, "PBEsol on the mesh": 0.016}, "spin_in_its_sphere_in_HSE06": {"s": -0.002, "p": -0.002, "d": 0.007}, "isotropic_a_MHz": {"HSE06": 15.1, "DD-PBE0": 11.1, "r²SCAN": 11.0, "PBEsol": 7.48, "PBEsol on the mesh": -3.26}, "axial_b_MHz": {"HSE06": -0.95, "DD-PBE0": -1.01, "r²SCAN": -0.81, "PBEsol": -1.05, "PBEsol on the mesh": -0.75}, "principal_values_in_HSE06_MHz": [16.8, 15.4, 13.2], "axis_of_b_in_HSE06": "0.20 -0.69 0.69", "notes_on_the_results": {"caution": ["Between the one k-point and the mesh, PBEsol differs by over a third in this shell's largest hyperfine coupling, so every method is rough there."]}}, {"nucleus": "²⁹Si", "count": 3, "place_Å": "4.56 4.56 0.87", "from_the_nearest_atom_with_the_most_spin_Å": 5.74, "neighbours": "4 Si at 2.35 to 2.36 Å", "spin_on_each_atom": {"HSE06": 0.012, "DD-PBE0": 0.012, "r²SCAN": 0.012, "PBEsol": 0.011, "PBEsol on the mesh": 0.008}, "spin_in_its_sphere_in_HSE06": {"s": 0.001, "p": 0.005}, "isotropic_a_MHz": {"HSE06": -5.49, "DD-PBE0": -5.02, "r²SCAN": -6.54, "PBEsol": -5.25, "PBEsol on the mesh": -7.61}, "axial_b_MHz": {"HSE06": -1.63, "DD-PBE0": -1.6, "r²SCAN": -1.58, "PBEsol": -1.56, "PBEsol on the mesh": -0.83}, "principal_values_in_HSE06_MHz": [-8.75, -3.97, -3.75], "axis_of_b_in_HSE06": "0.67 0.67 0.32"}, {"nucleus": "²⁹Si", "count": 3, "caution": "Some of these results are doubtful; see the notes after them.", "place_Å": "-4.96 -4.96 -0.49", "from_the_nearest_atom_with_the_most_spin_Å": 7.92, "neighbours": "4 Si at 2.35 to 2.38 Å", "spin_on_each_atom": {"HSE06": 0.009, "DD-PBE0": 0.009, "r²SCAN": 0.009, "PBEsol": 0.009, "PBEsol on the mesh": 0.009}, "spin_in_its_sphere_in_HSE06": {"p": 0.003}, "isotropic_a_MHz": {"HSE06": -3.36, "DD-PBE0": -3.15, "r²SCAN": -4.75, "PBEsol": -3.28, "PBEsol on the mesh": -8.43}, "axial_b_MHz": {"HSE06": -1.24, "DD-PBE0": -1.27, "r²SCAN": -1.29, "PBEsol": -1.25, "PBEsol on the mesh": -0.99}, "principal_values_in_HSE06_MHz": [-5.84, -2.25, -2.0], "axis_of_b_in_HSE06": "0.68 0.68 0.27", "notes_on_the_results": {"caution": ["Between the one k-point and the mesh, PBEsol differs by over a third in this shell's largest hyperfine coupling, so every method is rough there."]}}], "agreement_between_methods": {"about": "Each is against HSE06. The overlap is 1 − Σ|s − s′|/Σ(|s| + |s′|) over all atoms, and is 1 where their spins are the same. The counts and the mean are over the shells above that have a principal value of 5 MHz or more in HSE06, and the mean is of the changes' sizes, in the principal value whose axis lies nearest to that of HSE06's largest.", "DD-PBE0": {"overlap_of_the_atoms'_spins": 0.93, "shells_with_the_same_sign_of_a": "8 of 8", "same_strongest_shell": true, "mean_change_in_the_largest_principal_value_percent": 10}, "r²SCAN": {"overlap_of_the_atoms'_spins": 0.95, "shells_with_the_same_sign_of_a": "8 of 8", "same_strongest_shell": true, "mean_change_in_the_largest_principal_value_percent": 19}, "PBEsol": {"overlap_of_the_atoms'_spins": 0.84, "shells_with_the_same_sign_of_a": "8 of 8", "same_strongest_shell": true, "mean_change_in_the_largest_principal_value_percent": 18}}, "host_crystal": {"space_group": "Fd-3m", "primitive_cell_Å": ["0.0000 2.7221 -2.7221", "-2.7221 -2.7221 0.0000", "0.0000 2.7221 2.7221"], "supercell_matrix": [[-3, -6, -3], [-3, 0, 3], [-3, 0, -3]], "nearest_image_Å": 16.3}, "run_times": ["a rough start in PBEsol or PBEsol+U, an HSE06 relaxation, and the couplings in HSE06 and then in the three other methods, and in PBEsol on a mesh, in VASP (216 atoms): 5,297 s on 32 vCPUs (AMD EPYC)."]}